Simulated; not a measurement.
{"formula": "Na2PdC2", "space_group": "P-3m1", "property": "electronic permittivity and Born charges", "method": {"name": "HSE06 perturbation theory, with the ions held, on the structure from r²SCAN", "program": "dft", "known_error": "In our tests of HSE06 on 19 crystals without moments, the electronic permittivity was typically 2% from the measured one, and at worst 35% too low."}, "notes": ["The indices and the reflectance, at normal incidence, hold well below the gap and above the vibrations, and the polarisability is by Clausius and Mossotti's relation. A single permittivity is a mean over directions, and the single index and the reflectance follow from the mean electronic permittivity. The principal indices are listed lowest first, and the birefringence is their spread.", "Tensors have x along a and y in the plane of a and b, and a Born tensor is that of the atom at its site's listed position, with a row for each direction of the field.", "The structure's stability wasn't tested in HSE06.", "The remaining notes are on the crystal's structure and ground state.", "In an intermetallic compound, boride, carbide or silicide of a transition metal, the gap in r²SCAN can be too wide as well as too narrow."], "caution": "Some of these results are doubtful; see the notes after them.", "structure": {"cell": {"a": 4.44, "c": 5.245}, "sites": [["Na", "2d", "1/3", "2/3", 0.2812], ["Pd", "1a", 0, 0, 0], ["C", "2c", 0, 0, 0.3799]], "relaxed_in": "r²SCAN", "starting_structure": "a calculated one from the Materials Project"}, "values": {"electronic_permittivity": 5.49, "refractive_index": 2.34, "principal_refractive_indices": [2.096, 2.096, 2.774], "birefringence": 0.678, "reflectance_below_the_gap": 0.162, "electronic_polarisability_Å3_per_formula_unit": 12.8, "electronic_permittivity_tensor": [[4.39, 0, 0], [0, 4.39, 0], [0, 0, 7.7]], "born_charges_e": [{"site": "Na", "mean": 1.1, "tensor": [[1.15, 0, 0], [0, 1.15, 0], [0, 0, 1.0]]}, {"site": "Pd", "mean": -1.26, "tensor": [[-0.62, 0, 0], [0, -0.62, 0], [0, 0, -2.55]]}, {"site": "C", "mean": -0.47, "tensor": [[-0.84, 0, 0], [0, -0.84, 0], [0, 0, 0.28]]}]}, "ground_state": {"method": "r²SCAN", "program": "dft", "energy_above_hull_meV_per_atom": 23, "magnetic_order": "none"}, "notes_on_the_results": {"notes": ["Where the gap without exact exchange is narrow or closed, as it is here, HSE06's electronic permittivity can be far off."]}, "run_times": {"this_property": ["HSE06 single point (5 atoms, 5×5×5 k-mesh): 8 s on 16 vCPUs (Intel Xeon).", "HSE06 DFPT permittivity and Born charges with their ground state (5 atoms, 5×5×5 k-mesh, 1,960-point k-mesh for the field's response in a reduced basis, 4,536-point k-mesh for the sum of the electric susceptibility, 3×3×3 k-mesh for the exact exchange in that response): 4.4 min on 16 vCPUs (Intel Xeon).", "Together these used 73 vCPU-minutes."]}}